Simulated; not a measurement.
{"series": "Scattering at the faces of W (bcc), with one adsorbed Cl in the cell", "what_changes": "the face", "about": "These values are gathered from the members' own records, and the series may have further members that aren't given here. A pair of members is compared in the methods that have both. The methods disagree on it if two put it in opposite orders, each by more than any stated margin, and it's otherwise too close to tell if one is within that margin. Signs are counted likewise. A percentage is null where the mean size is within the margin. Agreement between methods doesn't show that they're right.", "quantities": [{"quantity": "the defect's cross-section, in Å²", "methods_and_checks": ["Plane-wave PAW DFT in the DFT code gave the probabilities with which the face reflects each Bloch state at the Fermi level of a half-infinite crystal into each other one. Boltzmann's equation then gave what that costs a current along the face, with the crystal's own band velocities and one mean free path for all states. Nothing is fitted. Structures were relaxed in r²SCAN (with rVV10 under a sheet), in cells about 1 nm wide, but for steps and ordered layers. A learned potential first relaxed any defects and roughness, and annealed or melted any cover that was laid at random, which may have ordered. All methods share those structures. Faces and their endings were chosen by their geometry, and not by their energies. drift_lost is 0 for a face that keeps every electron's velocity along it, and 1 for a diffuse one, and it passes 1 where electrons are turned back. One minus it is the specularity that gives a thick film the same resistivity under Fuchs' boundary condition on this crystal's own Fermi surface. That isn't the one that the free-electron formula would fit, nor the share that keeps its wavevector. The added resistivity times the thickness is for one such face on a film that is much thicker than the mean free path, and doesn't depend on that path. Both are means over the current's directions in the face, unless one is named. A point defect's cross-section is the rise in drift_lost over the flat bare face's, times the area for each defect. The atoms are frozen. Left out are roughness on scales beyond the cell, any conduction by surface states or by a covering layer itself, collisions while an electron lingers at the face, and a thin film's own quantised bands. This method missed its lab check. The main method differed from 14 measured rises in resistivity of thin single-crystal films, of 6 elemental metals, by a factor of 1.8 on average (all too low), with a guessed roughness or cover and the other face diffuse. In the one magnet it was over fourfold too low. It differed from 12 measured effects of covering or roughening a face by a factor of 2.0 on average, and on differences between one metal's covers did hardly better than predicting none. Nearly all of those measurements are from one laboratory. No compound has a firm check. Earlier calculations of scattering at faces missed too. For adsorbates in eight small cells, a cutoff of 570 eV, a thicker slab and a denser self-consistent mesh each moved drift_lost by at most 1.5%, four times the summed k-points by at most 3% (but one bare face's by 7%), and a deeper and finer relaxation by at most 6%. Cells 1.5 times as wide moved it by at most 3% for four rough faces and by +13% for an oxidised one, and raised four lone adsorbates' cross-sections by 0 to 23%. A smearing of 0.2 eV can itself change a face's reflections. Quantum wave packets, in tight-binding models fitted to DFT, were run on wide unrelaxed films 4 to 10 nm thick, with a lifetime of 15 fs. Their rise over the bulk's resistivity was the following multiple of this model's for the same finite film: 1.07 to 1.4 for rough Cu(111) and Cu(100), 1.4 to 1.6 for rough Rh(111), 1.6 to 2.4 for rough Mo(100), 0.8 to 0.9 for flat Cu(111), 1.2 to 1.3 for flat Rh(111), and 1.6 to 1.9 for flat Mo(100). On flat Cu(100) they gave a rise of 2 to 4%, where this model gives under 0.5%."], "members": [{"member": "W(110)", "note": "It has one in each 114 Å².", "r²SCAN": 16.0, "PBEsol": 15.7, "LAK": 12.9, "PBEsol+SOC": 15.7}, {"member": "W(100)", "note": "It has one in each 161 Å². In this cell the flat bare face is reconstructed, with its outermost atoms 0.27 Å rms off the crystal's period. It may differ in another cell or when warm.", "r²SCAN": 16.2, "PBEsol": 14.6, "LAK": 19.7, "PBEsol+SOC": 14.3}], "agreement": {"margin": 1.5, "all methods": {"on_each_member's_sign": {"agree": 2, "disagree": 0}, "on_each_pair's_order": {"agree": 0, "disagree": 0, "too_close_to_tell": 1}}, "PBEsol against r²SCAN": {"on_each_member's_sign": {"agree": 2, "disagree": 0}, "on_each_pair's_order": {"agree": 0, "disagree": 0, "too_close_to_tell": 1}, "mean_difference": -0.95, "mean_absolute_difference_as_percent_of_the_mean_size": 5.9, "mean_absolute_difference_in_changes_between_members_as_percent_of_their_mean_size": null}, "LAK against r²SCAN": {"on_each_member's_sign": {"agree": 2, "disagree": 0}, "on_each_pair's_order": {"agree": 0, "disagree": 0, "too_close_to_tell": 1}, "mean_difference": 0.2, "mean_absolute_difference_as_percent_of_the_mean_size": 20.5, "mean_absolute_difference_in_changes_between_members_as_percent_of_their_mean_size": null}, "PBEsol+SOC against r²SCAN": {"on_each_member's_sign": {"agree": 2, "disagree": 0}, "on_each_pair's_order": {"agree": 0, "disagree": 0, "too_close_to_tell": 1}, "mean_difference": -1.1, "mean_absolute_difference_as_percent_of_the_mean_size": 6.8, "mean_absolute_difference_in_changes_between_members_as_percent_of_their_mean_size": null}}}, {"quantity": "the rise in resistivity times thickness for one defect on each nm², in µΩ cm nm", "methods_and_checks": ["Plane-wave PAW DFT in the DFT code gave the probabilities with which the face reflects each Bloch state at the Fermi level of a half-infinite crystal into each other one. Boltzmann's equation then gave what that costs a current along the face, with the crystal's own band velocities and one mean free path for all states. Nothing is fitted. Structures were relaxed in r²SCAN (with rVV10 under a sheet), in cells about 1 nm wide, but for steps and ordered layers. A learned potential first relaxed any defects and roughness, and annealed or melted any cover that was laid at random, which may have ordered. All methods share those structures. Faces and their endings were chosen by their geometry, and not by their energies. drift_lost is 0 for a face that keeps every electron's velocity along it, and 1 for a diffuse one, and it passes 1 where electrons are turned back. One minus it is the specularity that gives a thick film the same resistivity under Fuchs' boundary condition on this crystal's own Fermi surface. That isn't the one that the free-electron formula would fit, nor the share that keeps its wavevector. The added resistivity times the thickness is for one such face on a film that is much thicker than the mean free path, and doesn't depend on that path. Both are means over the current's directions in the face, unless one is named. A point defect's cross-section is the rise in drift_lost over the flat bare face's, times the area for each defect. The atoms are frozen. Left out are roughness on scales beyond the cell, any conduction by surface states or by a covering layer itself, collisions while an electron lingers at the face, and a thin film's own quantised bands. This method missed its lab check. The main method differed from 14 measured rises in resistivity of thin single-crystal films, of 6 elemental metals, by a factor of 1.8 on average (all too low), with a guessed roughness or cover and the other face diffuse. In the one magnet it was over fourfold too low. It differed from 12 measured effects of covering or roughening a face by a factor of 2.0 on average, and on differences between one metal's covers did hardly better than predicting none. Nearly all of those measurements are from one laboratory. No compound has a firm check. Earlier calculations of scattering at faces missed too. For adsorbates in eight small cells, a cutoff of 570 eV, a thicker slab and a denser self-consistent mesh each moved drift_lost by at most 1.5%, four times the summed k-points by at most 3% (but one bare face's by 7%), and a deeper and finer relaxation by at most 6%. Cells 1.5 times as wide moved it by at most 3% for four rough faces and by +13% for an oxidised one, and raised four lone adsorbates' cross-sections by 0 to 23%. A smearing of 0.2 eV can itself change a face's reflections. Quantum wave packets, in tight-binding models fitted to DFT, were run on wide unrelaxed films 4 to 10 nm thick, with a lifetime of 15 fs. Their rise over the bulk's resistivity was the following multiple of this model's for the same finite film: 1.07 to 1.4 for rough Cu(111) and Cu(100), 1.4 to 1.6 for rough Rh(111), 1.6 to 2.4 for rough Mo(100), 0.8 to 0.9 for flat Cu(111), 1.2 to 1.3 for flat Rh(111), and 1.6 to 1.9 for flat Mo(100). On flat Cu(100) they gave a rise of 2 to 4%, where this model gives under 0.5%."], "members": [{"member": "W(110)", "note": "It has one in each 114 Å².", "r²SCAN": 2.32, "PBEsol": 2.11, "LAK": 2.11, "PBEsol+SOC": 2.48}, {"member": "W(100)", "note": "It has one in each 161 Å². In this cell the flat bare face is reconstructed, with its outermost atoms 0.27 Å rms off the crystal's period. It may differ in another cell or when warm.", "r²SCAN": 3.16, "PBEsol": 2.52, "LAK": 4.51, "PBEsol+SOC": 2.88}], "agreement": {"margin": 0.2, "all methods": {"on_each_member's_sign": {"agree": 2, "disagree": 0}, "on_each_pair's_order": {"agree": 1, "disagree": 0}}, "PBEsol against r²SCAN": {"on_each_member's_sign": {"agree": 2, "disagree": 0}, "on_each_pair's_order": {"agree": 1, "disagree": 0}, "mean_difference": -0.425, "mean_absolute_difference_as_percent_of_the_mean_size": 15.5, "mean_absolute_difference_in_changes_between_members_as_percent_of_their_mean_size": 51.2}, "LAK against r²SCAN": {"on_each_member's_sign": {"agree": 2, "disagree": 0}, "on_each_pair's_order": {"agree": 1, "disagree": 0}, "mean_difference": 0.57, "mean_absolute_difference_as_percent_of_the_mean_size": 28.5, "mean_absolute_difference_in_changes_between_members_as_percent_of_their_mean_size": 185.7}, "PBEsol+SOC against r²SCAN": {"on_each_member's_sign": {"agree": 2, "disagree": 0}, "on_each_pair's_order": {"agree": 1, "disagree": 0}, "mean_difference": -0.06, "mean_absolute_difference_as_percent_of_the_mean_size": 8.0, "mean_absolute_difference_in_changes_between_members_as_percent_of_their_mean_size": 52.4}}}]}